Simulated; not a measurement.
{"formula": "Cd2SiO4", "space_group": "Fddd", "property": "Seebeck coefficient against doping and temperature", "of": {"carriers": "holes"}, "method": {"name": "Boltzmann equation at a constant relaxation time, on r²SCAN's bands with spin–orbit coupling", "program": "The DFT code and BoltzTraP2 26.3.1", "known_error": "In our only tests with gaps over 1 eV in r²SCAN, on three oxides and TiCoSb, whose gaps reach 2.2 eV, it fell short of all 14 measured coefficients, typically by a third."}, "notes": ["BoltzTraP2 interpolated the bands from 168 k-points that symmetry leaves distinct, and misses further points near the edges by about 4 meV.", "Each mass is that of one parabolic band with as many holes and the same conductivity or Seebeck coefficient.", "The values without an axis are for grains of all orientations side by side.", "While one sign of carrier conducts, the coefficient depends on how the relaxation time changes with energy, and not on its length. The second set of values has scattering in proportion to the density of states, which in doped crystals missed measurements by more, nearly always falling short, and sometimes had the wrong sign.", "Doping only moves the Fermi level in the static crystal's bands, which is crude at 10²¹ per cm³. Phonon drag and polarons are left out, and whether the crystal can be so doped or so heated isn't calculated.", "The remaining notes are on the crystal's structure and ground state.", "The gap of an oxide of Zn, Cd, In or tetravalent Sn in r²SCAN is often half the real one."], "caution": "Some of these results are doubtful; see the notes after them.", "values": {"net_doping_per_cm3": [1e+18, 1e+19, 1e+20, 1e+21], "seebeck_coefficient_microvolt_per_K": {"300 K": [708, 511, 323, 180], "600 K": [842, 644, 446, 256], "900 K": [885, 686, 488, 292]}, "seebeck_coefficient_with_scattering_by_density_of_states_microvolt_per_K": {"300 K": [580, 383, 191, 48], "600 K": [733, 535, 339, 166], "900 K": [822, 624, 427, 242]}, "seebeck_coefficient_by_axis_microvolt_per_K": {"a": {"300 K": [695, 498, 310, 170], "600 K": [828, 629, 432, 243], "900 K": [873, 675, 477, 281]}, "b": {"300 K": [733, 536, 346, 194], "600 K": [855, 656, 459, 266], "900 K": [886, 688, 490, 292]}, "c": {"300 K": [703, 506, 318, 178], "600 K": [845, 647, 449, 261], "900 K": [895, 696, 498, 303]}}, "conductivity_over_relaxation_time_1e18_per_ohm_m_s": {"300 K": [0.0082, 0.082, 0.78, 6.0], "600 K": [0.0053, 0.053, 0.53, 5.0], "900 K": [0.0045, 0.045, 0.45, 4.4]}, "conductivity_over_relaxation_time_by_axis_1e18_per_ohm_m_s": {"a": {"300 K": [0.0098, 0.098, 0.92, 6.8], "600 K": [0.0057, 0.057, 0.57, 5.3], "900 K": [0.0046, 0.046, 0.45, 4.4]}, "b": {"300 K": [0.0068, 0.067, 0.65, 5.6], "600 K": [0.0052, 0.052, 0.51, 5.0], "900 K": [0.0045, 0.045, 0.45, 4.4]}, "c": {"300 K": [0.008, 0.08, 0.75, 5.8], "600 K": [0.0051, 0.051, 0.51, 4.8], "900 K": [0.0045, 0.045, 0.45, 4.4]}}, "fermi_level_below_the_valence_band_top_eV": {"300 K": [-0.14, -0.08, -0.02, 0.05], "600 K": [-0.37, -0.25, -0.13, 0.0], "900 K": [-0.61, -0.43, -0.25, -0.07]}, "conductivity_mass_in_electron_masses": {"300 K": [3.4, 3.5, 3.6, 4.7], "600 K": [5.3, 5.3, 5.3, 5.6], "900 K": [6.2, 6.2, 6.2, 6.4]}, "seebeck_mass_in_electron_masses": {"300 K": [5.3, 5.3, 5.7, 8.0], "600 K": [7.4, 7.4, 7.5, 7.7], "900 K": [6.9, 6.9, 6.9, 6.8]}, "highest_power_factor_over_relaxation_time_1e10_W_per_m_K2_s": {"300 K": 20, "600 K": 33, "900 K": 37}, "doping_at_that_power_factor_per_cm3": {"300 K": 1e+21, "600 K": 1e+21, "900 K": 1e+21}, "seebeck_coefficient_at_that_power_factor_microvolt_per_K": {"300 K": 180, "600 K": 256, "900 K": 292}, "gap_of_these_bands_eV": 2.18}, "structure": {"origin_choice": 2, "cell": {"a": 6.013, "b": 9.815, "c": 11.871}, "sites": [["Cd", "16f", 0.125, 0.4407, 0.125], ["Si", "8a", 0.125, 0.125, 0.125], ["O", "32h", 0.0306, 0.2709, 0.4488]], "relaxed_in": "r²SCAN", "starting_structure": "a calculated one from the Materials Project"}, "ground_state": {"method": "r²SCAN", "program": "dft", "energy_above_hull_meV_per_atom": 0, "magnetic_order": "none"}, "notes_on_the_results": {"notes": ["The bands have a gap of 2.18 eV, against a gap of 2.18 eV without spin–orbit coupling.", "Within 0.3 eV of their top, the valence bands have maxima at a point near k = (0, 0, 0.69) (2 valleys) and at the zone-boundary point k = (0, 0, 1) (one valley, shared by 2 bands, 0.16 eV lower). Here k is in the reciprocal axes of the conventional cell. Valleys with a barrier of under 15 meV between them count as one.", "The highest power factor is sought among the dopings of 10¹⁷ to 10²¹ per cm³ that give the coefficient the carriers' own sign, and leave the Fermi level within 0.5 eV of the gap. At 300, 600 and 900 K it is still rising at one of those limits."]}, "run_times": {"this_property": ["r²SCAN+SOC single point with band energies, 3 runs (14 atoms, 63 k-points): from 11 s (bands at 48 k-points) to 25 s (bands at 129 k-points) on 16 vCPUs (AMD EPYC), summing to 49 s.", "BoltzTraP2, band interpolation and Boltzmann transport (14 atoms, 9 bands, 168 irreducible k-points): 4 s on 4 vCPUs (AMD EPYC).", "BoltzTraP2, band interpolation and search for valleys (14 atoms, 9 bands, 168 irreducible k-points): 3 s on 4 vCPUs (AMD EPYC).", "Together these used 14 vCPU-minutes."]}}